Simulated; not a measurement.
{"material": "amorphous Si₅₆N₂₇C₁₀H₇ at 2.392 g/cm³", "family": "covalent amorphous films", "design": {"base": "Si", "second": "C", "second_percent": 10, "third": "N", "third_percent": 27, "fourth": "H", "fourth_percent": 7, "packing": 91}, "nominal_atomic_percent": {"C": 10.0, "H": 7.0, "N": 27.0, "Si": 56.0}, "method": "One cell of this glass, which learned potentials quenched from the melt and DFT then relaxed. One cell's values scatter about the glass's. Springs hindered gas molecules from forming while it was hot, and where there is Si they also hinder any O from bonding to C or H. The density is an input. So fast a quench leaves far more dangling bonds than a real film has, and the composition may really crystallise or unmix. VASP then calculated the cells in r²SCAN+rVV10 at one k-point, without spin. A cell counts as relaxed if no force is over 0.15 eV/Å. A learned potential proposes how the ions follow a strain or a field, and directions in which it slides are pinned. That can leave one cell's modulus a fifth too high. The moduli are Voigt's averages, an upper bound. Neighbours are counted within 0.4 Å of the sum of their covalent radii but not across four-membered rings, and their means are over the atoms other than hydrogen. The mean bond length averages each kind of bond's median, and leaves out bonds to hydrogen. The formation energy is from the elements' crystals and molecules, whose runs had their own cutoff and k-meshes, with no correction. The electrons' responses are plain r²SCAN's. The spectrum is of independent electrons on a finer mesh, with the empty bands raised by HSE06's shift. The index is at 633 nm, from ε∞ in a finite field, with that spectrum's dispersion. A defect's absorption can pull a cell's index below √ε∞.", "check_against_measurements": {"summary": "Against measurements on deposited films, at their measured densities, this method's mean error, and its root-mean-square error in a change, were: Young's modulus 15% high and 31% (9 cases, and 4 with no value); index 31% high and 76% (10 cases, and 7 with no value); dielectric constant κ 4% low and 23% (13 cases, and 1 with no value). Over amorphous materials of all sorts, they were 1% high and 2% for 50 bond lengths, and 1% high and 13% for 53 coordination numbers. The index did no better than predicting no change. No formation energy or thermal conductivity was compared.", "properties": {"Young's modulus": {"bar": "missed, with an error in a change of 31%, against a bar of 22% and 143% for predicting no change", "least_change_taken_as_resolved": "37%"}, "dielectric constant κ": {"bar": "missed, with an error in a change of 23%, against a bar of 15% and 40% for predicting no change", "least_change_taken_as_resolved": "27%"}, "mean bond length": {"bar": "missed, with an error in a change of 2.7% among films, against a bar of 2% and 22% for predicting no change", "least_change_taken_as_resolved": "4%"}, "mean coordination number": {"bar": "missed, with an error in a change of 13% (15% among films), against a bar of 10% and 69% for predicting no change", "least_change_taken_as_resolved": "17%"}}, "failed": {"refractive index": "an error in a change of 76%, against a bar of 3.5% and 18% for predicting no change"}}, "atoms_in_the_cell": {"C": 11, "H": 7, "N": 29, "Si": 60}, "density_g_per_cm3": 2.392, "youngs_modulus_gpa": 148.387, "mean_coordination": 3.65, "mean_bond_length_angstrom": 1.967, "formation_energy_ev_per_atom": -0.326, "pressure_gpa": -5.272, "bulk_modulus_gpa": 76.928, "shear_modulus_gpa": 62.955, "failures": [], "structure_from_the_learned_potential": {"cubic_cell_side_angstrom": 11.569, "positions_angstrom": {"C": [[10.45, 1.107, 5.681], [5.875, 2.534, 1.084], [1.471, 0.451, 4.688], [4.943, 7.35, 11.17], [11.033, 9.794, 4.637], [8.892, 10.119, 6.822], [3.964, 10.63, 3.57], [9.908, 0.926, 8.707], [11.506, 2.324, 11.483], [1.184, 4.007, 9.515], [6.966, 4.951, 10.665]], "H": [[8.788, 7.118, 6.944], [0.108, 10.665, 9.797], [0.542, 9.034, 0.214], [9.952, 8.168, 11.437], [4.623, 0.039, 7.259], [9.449, 7.638, 4.898], [11.126, 7.062, 6.672]], "N": [[4.23, 4.593, 11.282], [8.087, 9.583, 3.854], [10.056, 8.076, 2.427], [4.346, 11.373, 0.738], [7.168, 3.961, 7.838], [6.455, 11.243, 5.392], [8.365, 9.831, 1.109], [1.116, 9.873, 2.702], [6.705, 8.64, 6.219], [2.856, 1.691, 2.338], [7.759, 7.152, 0.761], [2.041, 6.728, 10.518], [6.979, 0.245, 11.248], [5.316, 6.076, 2.015], [5.692, 2.445, 9.86], [8.418, 2.815, 10.594], [10.907, 0.624, 2.639], [5.176, 5.922, 8.66], [9.821, 0.379, 11.563], [0.416, 10.817, 7.197], [6.953, 0.347, 8.298], [1.296, 1.287, 8.952], [3.018, 8.931, 0.992], [3.021, 2.077, 11.169], [8.534, 10.071, 9.814], [6.542, 11.515, 2.507], [1.356, 11.488, 0.639], [5.814, 8.974, 1.906], [5.88, 2.132, 6.251]], "Si": [[10.568, 10.747, 6.141], [2.178, 1.821, 7.498], [0.385, 3.899, 0.927], [3.047, 0.781, 3.821], [6.246, 5.291, 3.261], [5.921, 3.033, 2.946], [11.543, 6.623, 8.024], [6.008, 0.673, 1.031], [3.802, 5.318, 1.339], [10.306, 5.892, 9.826], [4.83, 2.121, 4.752], [8.408, 4.617, 2.501], [4.368, 7.494, 8.182], [1.967, 11.193, 6.337], [0.439, 3.513, 3.956], [8.457, 10.902, 11.347], [1.038, 8.695, 4.033], [5.286, 5.677, 10.415], [9.642, 8.76, 3.949], [2.008, 4.389, 7.883], [5.077, 7.99, 5.98], [1.446, 2.363, 10.299], [0.86, 5.399, 10.752], [7.514, 2.867, 6.409], [2.224, 6.726, 8.737], [7.52, 3.621, 0.431], [6.047, 0.686, 9.786], [4.604, 2.917, 11.201], [0.015, 7.141, 2.452], [9.077, 8.265, 1.046], [2.839, 0.849, 0.812], [0.284, 11.074, 3.57], [4.281, 9.857, 1.836], [5.175, 5.725, 5.321], [8.106, 2.863, 3.997], [7.598, 8.569, 9.506], [5.263, 8.774, 9.947], [5.558, 0.063, 3.964], [11.289, 0.738, 0.908], [6.02, 7.406, 1.127], [4.168, 10.874, 10.271], [1.485, 9.776, 1.06], [5.955, 0.52, 6.848], [3.139, 7.309, 0.22], [8.078, 6.483, 10.686], [0.089, 0.079, 8.704], [11.151, 4.116, 8.314], [7.231, 9.949, 2.382], [9.736, 2.08, 7.169], [10.751, 4.999, 2.658], [8.551, 11.143, 8.414], [3.296, 9.485, 5.009], [2.26, 3.405, 2.333], [6.015, 5.164, 7.373], [9.835, 1.783, 10.501], [8.08, 8.378, 7.275], [0.643, 1.861, 5.64], [7.522, 9.95, 5.461], [10.233, 1.765, 3.866], [7.132, 3.475, 9.533]]}}, "structure_relaxed_by_dft": {"cubic_cell_side_angstrom": 11.569, "positions_angstrom": {"C": [[10.462, 1.115, 5.691], [5.876, 2.526, 1.094], [1.492, 0.433, 4.705], [4.943, 7.362, 11.167], [11.043, 9.789, 4.636], [8.893, 10.139, 6.807], [3.973, 10.628, 3.56], [9.908, 0.912, 8.722], [11.476, 2.329, 11.493], [1.202, 4.019, 9.559], [6.961, 4.949, 10.661]], "H": [[8.824, 7.141, 6.904], [0.08, 10.617, 9.832], [0.52, 9.11, 0.129], [9.95, 8.133, 11.389], [4.613, 0.038, 7.246], [9.463, 7.617, 4.86], [11.184, 7.024, 6.595]], "N": [[4.229, 4.595, 11.286], [8.104, 9.59, 3.843], [10.083, 8.098, 2.386], [4.344, 11.376, 0.729], [7.144, 3.958, 7.832], [6.45, 11.271, 5.369], [8.352, 9.815, 1.093], [1.126, 9.869, 2.688], [6.715, 8.674, 6.202], [2.894, 1.702, 2.359], [7.755, 7.152, 0.746], [2.029, 6.751, 10.518], [6.964, 0.22, 11.233], [5.31, 6.063, 2.004], [5.677, 2.424, 9.867], [8.409, 2.809, 10.593], [10.911, 0.62, 2.648], [5.186, 5.943, 8.668], [9.809, 0.367, 0.004], [0.431, 10.824, 7.213], [6.939, 0.33, 8.287], [1.27, 1.278, 9.001], [3.013, 8.937, 0.975], [3.008, 2.091, 11.2], [8.526, 10.056, 9.805], [6.555, 11.52, 2.499], [1.349, 11.515, 0.673], [5.814, 8.973, 1.905], [5.882, 2.133, 6.236]], "Si": [[10.588, 10.75, 6.136], [2.072, 1.777, 7.512], [0.353, 3.907, 0.951], [3.054, 0.751, 3.826], [6.242, 5.268, 3.251], [5.945, 2.984, 2.968], [11.552, 6.555, 7.956], [6.008, 0.664, 1.021], [3.793, 5.319, 1.332], [10.303, 5.937, 9.795], [4.756, 2.207, 4.808], [8.429, 4.629, 2.535], [4.373, 7.511, 8.185], [1.987, 11.149, 6.347], [0.472, 3.536, 4.031], [8.449, 10.889, 11.343], [1.048, 8.677, 4.002], [5.279, 5.688, 10.424], [9.664, 8.751, 3.923], [2.156, 4.348, 8.011], [5.1, 7.996, 5.993], [1.431, 2.369, 10.335], [0.816, 5.445, 10.792], [7.514, 2.88, 6.417], [2.203, 6.792, 8.75], [7.514, 3.613, 0.439], [6.013, 0.65, 9.779], [4.596, 2.915, 11.211], [0.067, 7.153, 2.373], [9.09, 8.264, 1.025], [2.839, 0.851, 0.828], [0.297, 11.065, 3.576], [4.276, 9.851, 1.828], [5.18, 5.741, 5.317], [8.117, 2.841, 3.986], [7.58, 8.558, 9.487], [5.266, 8.797, 9.947], [5.551, 0.092, 3.94], [11.281, 0.738, 0.918], [6.015, 7.406, 1.12], [4.087, 10.871, 10.23], [1.466, 9.78, 1.038], [5.953, 0.512, 6.843], [3.14, 7.314, 0.232], [8.069, 6.479, 10.675], [0.08, 0.043, 8.745], [11.176, 4.134, 8.342], [7.234, 9.944, 2.377], [9.741, 2.058, 7.186], [10.774, 5.02, 2.722], [8.548, 11.137, 8.409], [3.3, 9.458, 5.004], [2.241, 3.396, 2.369], [6.01, 5.185, 7.372], [9.823, 1.773, 10.509], [8.094, 8.388, 7.255], [0.653, 1.853, 5.627], [7.536, 9.984, 5.442], [10.253, 1.783, 3.858], [7.113, 3.466, 9.541]]}}, "run_times": ["melt and quenches on learned NEPs in LAMMPS, and an anneal on PET-MAD-S 1.6, 6 runs (104 to 107 atoms): 2,364 to 4,907 s each on 4 vCPUs (AMD EPYC, Intel Xeon).", "r²SCAN+rVV10 relaxation in VASP, 6 runs (104 to 107 atoms): 395 to 1,107 s each on 16 vCPUs (AMD EPYC, Intel Xeon).", "r²SCAN response to a field in VASP, 4 runs (104 to 107 atoms): 1,439 to 2,687 s each on 16 vCPUs (AMD EPYC).", "r²SCAN+rVV10 force constants in VASP, with no result: 677 s on 16 vCPUs (AMD EPYC).", "r²SCAN+rVV10 elastic constants in VASP, 6 runs (104 to 107 atoms): 622 to 1,866 s each on 16 vCPUs (AMD EPYC, Intel Xeon).", "HSE06 levels in VASP, 4 runs (104 to 107 atoms): 103 to 138 s each on 16 vCPUs (AMD EPYC, Intel Xeon).", "r²SCAN optical spectrum in VASP, 4 runs (104 to 107 atoms): 373 to 538 s each on 16 vCPUs (AMD EPYC, Intel Xeon).", "r²SCAN response to a field in VASP (again, by damped steps, as the Born charges had missed their sum rule), 2 runs (104 to 105 atoms): 2,644 to 5,941 s each on 16 vCPUs (AMD EPYC, Intel Xeon).", "r²SCAN+rVV10 force constants in VASP, 3 runs (104 to 107 atoms): 428 to 778 s each on 16 vCPUs (AMD EPYC, Intel Xeon)."]}